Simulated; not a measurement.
{"formula": "K4Ge(P2S6)2", "space_group": "C2/c", "property": "relaxed structure and ground state", "method": {"name": "r²SCAN+D3", "program": "dft", "in_general": "The crystal is relaxed with density functional theory in a plane-wave PAW code, using r²SCAN+D3, with spin. That is r²SCAN, a meta-GGA functional, with the D3(BJ) correction for dispersion forces. DFT starts from a learned potential's guess (PET-MAD or PET-OMat) where that lies near the starting structure, and from the starting structure too where the guess goes far. A few collinear magnetic orders are tried wherever a moment survives, and the relaxation keeps the starting symmetry unless such an order lowers it. All this is at 0 K, for perfectly ordered crystals, without zero-point energy, spin–orbit coupling or a Hubbard U. D3 adds an attraction between pairs of atoms, whose strength goes by their elements and their numbers of neighbours. It is used with Becke–Johnson damping and without its three-body term. D4 has one, but its pair terms differ too, since they depend on charges and have other fitted numbers. In the binding between layers, chains or molecules, that difference outweighed the triples in about half of 38 crystals that we compared. For some elements the pairs' strength can change abruptly with the number of neighbours, which put steps of up to 75 meV per atom in the energies of their measured crystals as we scaled the cells. Such steps turned up with Cr, Mn, Fe, Co, Ni, Ge, Mo, Tc, Ru, Pd, In, Sn, W, Re, Tl and Pb, though seldom with some of them."}, "notes": ["The dispersion term of r²SCAN+D3 can change abruptly with an atom's number of neighbours. As we scaled measured crystals' cells, this put steps of up to 5 meV per atom in the energies of some with Ge. We didn't check this crystal or its elements' references for such a step. One could make its cell and energy wrong."], "structure": {"cell": {"a": 11.993, "b": 7.756, "c": 23.161, "beta": 99.85}, "sites": [["K", "8f", 0.0977, 0.0885, 0.1857], ["K", "8f", 0.1845, 0.4767, 0.5449], ["Ge", "4e", 0, 0.5413, 0.25], ["P", "8f", 0.0964, 0.2842, 0.8749], ["P", "8f", 0.1493, 0.437, 0.3839], ["S", "8f", 0.0409, 0.3001, 0.4197], ["S", "8f", 0.0675, 0.3226, 0.6789], ["S", "8f", 0.079, 0.2065, 0.9532], ["S", "8f", 0.1443, 0.375, 0.2918], ["S", "8f", 0.1916, 0.148, 0.8291], ["S", "8f", 0.1908, 0.0688, 0.5778]], "relaxed_in": "r²SCAN+D3", "starting_structure": "a measured one from the Crystallography Open Database", "before_relaxation": {"space_group": "C2/c", "cell": {"a": 12.169, "b": 7.838, "c": 23.185, "beta": 100.19}, "sites": [["K", "8f", 0.0974, 0.0821, 0.1841], ["K", "8f", 0.1862, 0.4786, 0.5458], ["Ge", "4e", 0, 0.5367, 0.25], ["P", "8f", 0.0955, 0.2906, 0.874], ["P", "8f", 0.1473, 0.4357, 0.3834], ["S", "8f", 0.0406, 0.3019, 0.4192], ["S", "8f", 0.0655, 0.3275, 0.6797], ["S", "8f", 0.0764, 0.2097, 0.9511], ["S", "8f", 0.1413, 0.3722, 0.2922], ["S", "8f", 0.1899, 0.159, 0.8285], ["S", "8f", 0.1951, 0.0711, 0.5783]]}}, "values": {"volume_Å3_per_atom": 25.27, "density_g_per_cm3": 2.31, "formation_energy_eV_per_atom": -0.803, "band_gap_eV": 2.47, "least_direct_gap_eV": 2.52, "magnetic_order": "none"}, "measured": ["Measured at an unlisted temperature: a = 12.169 Å, b = 7.838 Å, c = 23.185 Å and β = 100.19° (Morris et al., Journal of the American Chemical Society, 2012; COD 4119038). The relaxed volume is 2.5% smaller. In the measured cell, the relaxed fractional coordinates put every atom within 0.09 Å of its measured place."], "notes_on_the_results": {"notes": ["Relaxed K₄Ge(P₂S₆)₂: space group C2/c, 42 atoms in the primitive cell, 25.27 Å³ per atom, 2.31 g/cm³", "Neighbours: K1 has 9 S at 3.15 to 3.89 Å [1 more S at 4.21 Å]. K2 has 10 S at 3.25 to 3.90 Å [1 more S at 4.65 Å]. Ge has 4 S (2 at 2.22 and 2 at 2.24 Å) [GeS₄ tetrahedron, angles 104 to 123°]. P1 and P2 have 3 S at 1.96 to 2.18 Å and 1 P at 2.25 Å. S1 has 1 P at 1.97 Å and 4 K (3 at 3.17 to 3.42 and 1 at 3.90 Å). S2 has 1 P at 2.16 Å, 1 Ge at 2.22 Å (P–S–Ge 95°) and 2 K at 3.21 and 3.81 Å. S3 has 1 P at 1.96 Å and 3 K (1 at 3.34, 1 at 3.35 and 1 at 3.80 Å). S4 has 1 P at 2.18 Å, 1 Ge at 2.24 Å (P–S–Ge 101°) and 3 K (1 at 3.29, 1 at 3.47 and 1 at 3.76 Å). S5 has 1 P at 1.99 Å and 4 K (2 at 3.31 to 3.32 and 2 at 3.79 to 3.89 Å). S6 has 1 P at 1.97 Å and 3 K (1 at 3.15, 1 at 3.25 and 1 at 3.45 Å). The shortest K–P distance is 3.69 Å.", "Formation energy: −0.803 eV per atom, from bcc K (space group Im-3m), Ge (space group Fd-3m), black P (space group Cmce; measured enthalpies usually start from red P or else from white P, which lies higher) and orthorhombic S₈ (space group Fddd).", "Magnetism: no moments survive from a start with parallel spins.", "Band gap (r²SCAN+D3): 2.47 eV, indirect, from a point near k = (0.38, 0, −0.61) to a point near k = (0, 0.18, 0). At their nearest, the two edges' k-points lie 0.28 Å⁻¹ apart. The least direct gap is 2.52 eV, at Γ. Here k is in the reciprocal axes of the conventional cell."]}, "run_times": {"this_calculation": ["The learned potential PET-MAD, first guess at the structure, which DFT may not use (42 atoms): 14 s on 4 vCPUs (AMD EPYC).", "r²SCAN+D3 single point, 2 runs (42 atoms): 15 s (48 k-points) and 18 s (12 k-points, spin-polarised) on 16 vCPUs (AMD EPYC).", "r²SCAN+D3 relaxation (42 atoms, 12 k-points, 8 steps): 42 s on 16 vCPUs (AMD EPYC).", "r²SCAN+D3 single point with band energies, 3 runs (42 atoms, 12 k-points): from 13 s (bands at 15 k-points) to 26 s (bands at 39 k-points) on 16 vCPUs (AMD EPYC), summing to 57 s.", "s-dftd3, D3 dispersion energies at several volumes (42 atoms): 2 s on 4 vCPUs (AMD EPYC).", "Together these used 36 vCPU-minutes."]}}